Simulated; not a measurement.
{"formula": "K3PaGe2Se6", "space_group": "C2/m", "property": "band gap", "method": {"name": "HSE06, without phonons or spin–orbit coupling, but for the values that name the coupling", "program": "dft", "known_error": "In our three tests on gaps that end in an empty f level, HSE06 without spin–orbit coupling lay 0 to 1.1 eV above the measured optical gap."}, "notes": ["The change that spin–orbit coupling makes to the gap is from HSE06 made self-consistent with it.", "Coordinates of k are in the reciprocal axes of the conventional cell.", "The remaining notes are on the crystal's structure and ground state.", "Few compounds of Pa have been made, so a missing competing phase is likelier than usual."], "values": {"band_gap_eV": 2.12, "gap_type": "indirect", "valence_top_at": "zone-boundary point k = (0, 0, 0.5)", "conduction_bottom_at": "zone-boundary point k = (0, 1, 0.5)", "least_direct_gap_eV": 2.25, "least_direct_gap_at": "zone-boundary point k = (0, 0, 0.5)", "band_gap_with_spin_orbit_eV": 1.99, "least_direct_gap_with_spin_orbit_eV": 2.12}, "structure": {"cell": {"a": 7.215, "b": 12.488, "c": 7.801, "beta": 107.88}, "sites": [["K", "2a", 0, 0, 0], ["K", "4g", 0, 0.3285, 0], ["Pa", "2d", 0, 0.5, 0.5], ["Ge", "4h", 0, 0.1657, 0.5], ["Se", "4i", 0.2412, 0, 0.7018], ["Se", "8j", 0.2298, 0.3369, 0.7003]], "relaxed_in": "r²SCAN+rVV10", "starting_structure": "a calculated one from the Alexandria database"}, "ground_state": {"method": "r²SCAN+rVV10", "program": "dft", "energy_above_hull_meV_per_atom": 31, "band_gap_eV": 1.35, "band_gap_with_spin_orbit_eV": 1.18, "magnetic_order": "none"}, "run_times": {"this_property": ["HSE06 single point with band energies, 2 runs (12 atoms): 35 s (18 k-points, bands at 2 k-points) and 2.8 min (45 k-points, bands at 7 k-points) on 16 vCPUs (AMD EPYC).", "HSE06+SOC single point with band energies (12 atoms, 18 k-points, bands at 2 k-points): 3.2 min on 32 vCPUs (AMD EPYC).", "Together these used 2.6 vCPU-hours."]}}